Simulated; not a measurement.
{"film": "amorphous Nb₂O₅", "guest": "Rh", "charge": "0", "method": "Plane-wave PAW DFT in our DFT code, at Γ, in fixed periodic cells with one added atom of the guest. Many starts were proposed by a learned potential, and r²SCAN found every structure here, with a cutoff of 330 eV, coarse grids and a held total spin. Energies are single points at those structures, with a free spin and the program's search for lower electronic states, in r²SCAN, r²SCAN+rVV10 and PBEsol at 570 eV, and in HSE06 and DD-PBE0 at 510 eV. (The cutoffs are smooth, and the program's warnings quote their upper ends, 10% higher.) Another method may prefer another site, spin or path than r²SCAN's. DD-PBE0 is PBE0 with 1/ε∞ of exact exchange, here 0.21. A full shell with a wide gap was tested for a magnetic state only in r²SCAN. There is no spin–orbit coupling, and no thermal or zero-point term. A cell's highest filled and lowest empty Kohn–Sham levels are given where they lie at the guest, shifted for its images, which can put them outside the gap.", "cells": "The film is modelled by 6 periodic cells, with no surface, which were chosen from 8 for a low energy and a wide gap. First the learned potential PET-MAD-S 1.6 quenched them from the melt at a median rate of about 60 K/ps, with springs to keep hot anions from pairing. r²SCAN, in an earlier build of our DFT code, then aged each by keeping whichever of over 100 local disturbances lowered it, and r²SCAN+rVV10 relaxed it to zero stress. This record uses 2 of them.", "check_against_measurements": "This film and charge haven't been checked. In the method's main check, which it missed, singly charged ions' barriers in SiO₂ and As₂Se₃ were about a quarter too low. Six looser comparisons were from 56% too low to 31% too high, and four disputed or doubtful measurements were missed by factors of 2 to 9.", "known_errors": "Cells' barriers scatter by a median 21% of their mean. A missed chain leaves a barrier too high, and a missed site too low. Searched twice as hard from another seed, 11 barriers under 2.8 eV moved by a mean of 7% (37% at worst). Higher ones are usually too high: 11 moved by a mean of 12% (39% at worst), mostly downwards. The RPA, at r²SCAN's structures, differed from 113 full shells' barriers by a mean of 4%, and VASP's r²SCAN from 14 barriers by 1%. In cells four times as large, 9 barriers at charge +1 moved by a mean of 1.4%, and 3 other saddles weren't found again. Real films have rarer and deeper traps, and other defects, than a few small cells do.", "film_alone": {"atoms_in_a_cell": {"Nb": 30, "O": 75}, "density_g_per_cm3": 4.68, "r²SCAN_permittivity_at_Γ_as_a_median_of_three_cells": {"static": 28.26, "optical": 4.8}, "gap_at_Γ_eV": {"r²SCAN": 3.12, "r²SCAN+rVV10": 3.12, "PBEsol": 2.72, "HSE06": 4.12, "DD-PBE0": 4.53}}, "definitions": "A cell's barrier is the highest top on the lowest chain of hops found that takes the guest from its lowest site to a site at least 10 Å away, and counts from the lowest site. The search, in r²SCAN, pulled the guest from the low sites in many directions, ran elastic bands between some of them, converged the saddles that mattered, and relaxed to both sides of each. The other methods were run only at the first site and r²SCAN's one or two highest tops, so they can miss their own highest. It's that atom's own barrier, with no field and no other defect. The charge is the whole cell's, and the barrier has no correction for its images. The film's strain energy is that of its atoms as they stand, with the guest taken away, over the untouched film. Its lasting change compares the last site with the first, each emptied and relaxed. Two of the film's atoms count as bonded up to 0.33 Å over their covalent radii's sum, unless both are Si, Ge, B or P and they share two or more N, O or C neighbours. A bond is listed as broken or made only if their distance also changes by over 0.5 Å, and a metal's contacts with metals, Si or Ge aren't listed.", "this_charge's_mean_energy_over_the_stablest_at_mid-gap_eV": {"r²SCAN": 2.16, "HSE06": 3.04}, "mean_barrier_eV": {"r²SCAN": 1.31, "r²SCAN+rVV10": 1.3, "PBEsol": 1.17, "HSE06": 1.28, "DD-PBE0": 1.27}, "methods_spread_percent_of_r²SCAN's": 11, "methods_agree_on_the_cells'_order": true, "rates": {"about": "log₁₀ of the rate a second of such a move, from each method's mean barrier, with an assumed prefactor of 10¹³ a second, no field, and the film and the charge unchanged. An error of 0.2 eV is 1.5 powers of ten at 400 °C.", "100 °C": {"r²SCAN": -4.7, "r²SCAN+rVV10": -4.6, "PBEsol": -2.8, "HSE06": -4.3, "DD-PBE0": -4.2, "r²SCAN's_slowest_and_fastest_cells": [-8.2, -1.1]}, "400 °C": {"r²SCAN": 3.2, "r²SCAN+rVV10": 3.3, "PBEsol": 4.2, "HSE06": 3.4, "DD-PBE0": 3.5, "r²SCAN's_slowest_and_fastest_cells": [1.3, 5.2]}}, "by_cell": {"cell 1": {"search": "506 pulls and 22 bands met 206 sites and 60 converged saddles, in 15,559 force calls, of which the last 4,225 gained little or nothing.", "barrier_eV": {"r²SCAN": 1.04, "r²SCAN+rVV10": 1.04, "PBEsol": 0.91, "HSE06": 0.99, "DD-PBE0": 0.97}, "r²SCAN": {"lowest_site": {"film's_bonds_changed": {"broken": {"Nb–O": 2}, "made": {"Nb–O": 2}}, "neighbours_Å": "O 2.08, O 2.08, O 2.25, Nb 2.40", "guest's_Bader_charge_e": 0.53, "cell's_moment_μB": 1.0, "guest's_Hirshfeld_moment_μB": 0.82, "highest_filled_level": {"over_the_film's_valence_edge_eV": 1.82, "share_on_the_guest": 0.72}, "film's_strain_energy_eV": 1.14, "atoms_within_3.6_Å_of_the_guest_xyz": "O 0.57 0.85 -1.81; O 0.10 -0.54 2.00; O -1.72 1.25 0.74; Nb 2.13 1.00 -0.48; O -2.47 -0.72 -1.08; O 2.07 1.14 1.53; O 2.68 -0.87 -0.89; Nb 0.42 1.15 2.92; O -2.60 -1.89 0.98; O 1.46 -2.76 1.23; Nb -3.25 0.06 0.95; O -0.53 -3.35 -0.26; O 1.72 2.95 -0.46; O -0.05 2.74 2.11; O -1.93 1.36 -2.62"}, "highest_top": {"distance_from_the_lowest_site_Å": 8.4, "film's_bonds_changed_since_then": {"broken": {"Nb–O": 2}, "made": {"Nb–O": 2}}, "neighbours_Å": "O 2.14, O 2.15, O 2.33, O 2.49", "guest's_Bader_charge_e": 0.47, "cell's_moment_μB": 1.0, "guest's_Hirshfeld_moment_μB": 0.94, "highest_filled_level": {"over_the_film's_valence_edge_eV": 2.05, "share_on_the_guest": 0.61}, "film's_strain_energy_eV": 0.75, "atoms_within_3.6_Å_of_the_guest_xyz": "O 0.48 -0.57 2.01; O -1.68 -1.34 0.15; O -1.63 1.15 -1.21; O 2.36 0.30 -0.74; Nb -2.73 0.26 0.07; O -2.32 0.78 1.78; Nb -0.73 -2.96 -0.37; O 0.78 2.07 -2.13; O 1.30 -2.85 0.00; O -0.86 -2.11 -2.16; Nb -0.75 0.40 3.03; O 2.09 2.34 0.65; O 2.85 -1.23 1.12; Nb 2.68 -1.74 -0.98; Nb 1.30 -2.39 2.07; Nb 3.29 0.73 1.01; O 1.97 -1.42 -2.65"}, "hops": [{"top_eV": 0.94, "neighbours_at_the_top_Å": "O 2.06, O 2.24, O 2.28, O 2.30, O 2.32, Nb 2.50, O 2.66", "next_site_eV": 0.41, "neighbours_there_Å": "O 1.96, O 2.02, O 2.02, O 2.12", "guest_moves_Å": 3.3, "film's_largest_move_Å": 1.1, "lesser_sites_passed": 5}, {"top_eV": 0.88, "neighbours_at_the_top_Å": "O 1.98, O 2.07, O 2.33", "next_site_eV": 0.11, "neighbours_there_Å": "O 2.12, O 2.25, O 2.29, O 2.32, Nb 2.56", "guest_moves_Å": 4.1, "film's_largest_move_Å": 0.5, "lesser_sites_passed": 5}, {"top_eV": 1.0, "neighbours_at_the_top_Å": "O 1.99, O 2.10, O 2.23, O 2.25", "next_site_eV": 0.58, "neighbours_there_Å": "O 2.11, O 2.19, O 2.23, Nb 2.52", "guest_moves_Å": 4.7, "film's_largest_move_Å": 0.6, "lesser_sites_passed": 3}, {"top_eV": 0.92, "neighbours_at_the_top_Å": "O 2.15, O 2.28, O 2.43, O 2.57, Nb 2.60", "next_site_eV": 0.42, "neighbours_there_Å": "O 2.08, O 2.12, O 2.22", "guest_moves_Å": 1.3, "film's_largest_move_Å": 0.3}, {"top_eV": 1.04, "neighbours_at_the_top_Å": "O 2.14, O 2.15, O 2.33, O 2.49", "next_site_eV": 0.49, "neighbours_there_Å": "O 2.11, O 2.14, O 2.45, O 2.47, Nb 2.57, Nb 2.91", "guest_moves_Å": 2.5, "film's_largest_move_Å": 1.0, "lesser_sites_passed": 1}, {"top_eV": 0.91, "neighbours_at_the_top_Å": "O 2.14, O 2.16, O 2.40, Nb 2.47", "next_site_eV": 0.61, "neighbours_there_Å": "O 2.08, O 2.13, O 2.33, Nb 2.52, Nb 2.69", "guest_moves_Å": 1.1, "film's_largest_move_Å": 1.1}], "film's_bonds_changed_at_the_end": {"broken": {"Nb–O": 2}, "made": {"Nb–O": 2}}, "lasting_change_in_the_film_eV": -0.04}}, "cell 2": {"search": "213 pulls and 9 bands met 138 sites and 25 converged saddles, in 7,464 force calls, of which the last 3,911 gained little or nothing.", "barrier_eV": {"r²SCAN": 1.57, "r²SCAN+rVV10": 1.57, "PBEsol": 1.44, "HSE06": 1.58, "DD-PBE0": 1.56}, "r²SCAN": {"lowest_site": {"film's_bonds_changed": {"broken": {"Nb–O": 1}, "made": {"Nb–O": 1}}, "neighbours_Å": "O 2.09, O 2.10, O 2.33, Nb 2.36, O 2.41", "guest's_Bader_charge_e": 0.46, "cell's_moment_μB": 1.0, "guest's_Hirshfeld_moment_μB": 0.81, "highest_filled_level": {"over_the_film's_valence_edge_eV": 1.85, "share_on_the_guest": 0.54}, "film's_strain_energy_eV": 1.94, "atoms_within_3.6_Å_of_the_guest_xyz": "O -0.08 -0.87 1.90; O 0.80 0.70 -1.81; O 0.85 -2.02 -0.80; Nb -2.30 -0.36 0.40; O 0.42 2.34 0.38; Nb -0.03 -2.91 0.55; O 2.60 -0.85 1.42; O -1.78 -2.31 0.98; Nb 0.71 2.63 -1.69; O -2.90 1.49 0.57; O 1.25 1.28 2.85; Nb 1.63 -0.49 2.98; O -3.13 -0.94 -1.19; O -2.53 -0.23 2.47"}, "highest_top": {"distance_from_the_lowest_site_Å": 9.0, "film's_bonds_changed_since_then": {"broken": {"Nb–O": 1}, "made": {"Nb–O": 2}}, "neighbours_Å": "O 2.03, O 2.21, O 2.39, O 2.52, Nb 2.52", "guest's_Bader_charge_e": 0.49, "cell's_moment_μB": 1.0, "guest's_Hirshfeld_moment_μB": 0.93, "highest_filled_level": {"over_the_film's_valence_edge_eV": 1.89, "share_on_the_guest": 0.58}, "film's_strain_energy_eV": 1.05, "atoms_within_3.6_Å_of_the_guest_xyz": "O -1.52 0.84 1.05; O 0.86 -1.69 -1.13; O 2.29 0.36 -0.55; O 1.07 1.88 1.27; Nb 0.39 -2.40 0.66; O 0.10 0.69 -2.68; O -0.65 2.65 -0.76; Nb -2.46 -0.83 1.15; Nb 1.80 -0.29 -2.24; O -2.37 -1.48 -0.76; O -1.11 -2.03 1.80; Nb -0.69 2.66 1.25; O 1.65 -1.73 1.93; Nb 2.96 1.79 0.75"}, "hops": [{"top_eV": 0.37, "top_is": "a site with next to no barrier beside it", "neighbours_at_the_top_Å": "O 2.00, O 2.06, O 2.07, O 2.09, Nb 2.51", "next_site_eV": 0.0, "neighbours_there_Å": "O 2.11, O 2.11, O 2.33, Nb 2.37, O 2.40", "guest_moves_Å": 0.1, "film's_largest_move_Å": 0.4, "lesser_sites_passed": 1}, {"top_eV": 0.97, "neighbours_at_the_top_Å": "O 2.06, O 2.16, Nb 2.37, O 2.64", "next_site_eV": 0.03, "neighbours_there_Å": "O 2.08, O 2.11, O 2.32, O 2.40, Nb 2.49", "guest_moves_Å": 2.0, "film's_largest_move_Å": 0.4}, {"top_eV": 1.03, "neighbours_at_the_top_Å": "O 2.08, O 2.11, O 2.24, Nb 2.53, O 2.65", "next_site_eV": 0.01, "neighbours_there_Å": "O 1.99, O 2.00, O 2.04, O 2.14, Nb 2.53", "guest_moves_Å": 2.6, "film's_largest_move_Å": 0.8, "lesser_sites_passed": 2}, {"top_eV": 1.5, "neighbours_at_the_top_Å": "O 2.09, O 2.16, O 2.33, Nb 2.50, O 2.61", "next_site_eV": 1.03, "neighbours_there_Å": "O 2.03, O 2.13, O 2.15, Nb 2.57", "guest_moves_Å": 3.8, "film's_largest_move_Å": 0.5, "lesser_sites_passed": 4}, {"top_eV": 1.36, "top_is": "the highest point of a pull or a band, as no saddle converged", "neighbours_at_the_top_Å": "O 2.05, O 2.26, O 2.32, O 2.50, Nb 2.69", "next_site_eV": 1.0, "neighbours_there_Å": "O 2.12, O 2.16, O 2.17, O 2.32, Nb 2.56", "guest_moves_Å": 2.3, "film's_largest_move_Å": 0.6}, {"top_eV": 1.57, "neighbours_at_the_top_Å": "O 2.03, O 2.21, O 2.39, O 2.52, Nb 2.52", "next_site_eV": 1.18, "neighbours_there_Å": "O 2.04, O 2.09, O 2.37, O 2.49, Nb 2.56", "guest_moves_Å": 3.1, "film's_largest_move_Å": 0.4, "lesser_sites_passed": 6}], "film's_bonds_changed_at_the_end": {"broken": {"Nb–O": 1}, "made": {"Nb–O": 2}}, "lasting_change_in_the_film_eV": 0.0}}}, "run_times": ["further relaxations at one charge, in r²SCAN at the searches' cutoff, in our DFT code, 2 runs (106 atoms): 129 to 166 s each on one H100.", "a stretch of the search for hops, in r²SCAN at the searches' cutoff, in our DFT code, 2 runs (106 atoms): 1,758 to 3,739 s each on one H100.", "bands that could complete a lower chain, in r²SCAN at the searches' cutoff, in our DFT code, 2 runs (106 atoms): 23 to 105 s each on one H100.", "single points in r²SCAN, with the search for lower states, in our DFT code, 8 runs (105 to 106 atoms): 83 to 1,151 s each on 8 vCPUs (AMD EPYC, AMD EPYC 9755, Intel Xeon Platinum 8375C, Intel Xeon Platinum 8488C).", "single points in r²SCAN, then r²SCAN+rVV10, then PBEsol, with the search for lower states, in our DFT code, 6 runs (106 atoms): 209 to 370 s each on 8 vCPUs (AMD EPYC 9755).", "single points in HSE06, then DD-PBE0, with the search for lower states, in our DFT code, 6 runs (106 atoms): 26 to 31 s each on one H100.", "relaxations of the film with the guest taken out, in r²SCAN at the searches' cutoff, in our DFT code, 2 runs (105 atoms): 153 to 249 s each on 4 vCPUs (AMD EPYC, AMD EPYC 9755)."]}